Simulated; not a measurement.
{"formula": "LaPd2Sb2", "space_group": "I4/mmm", "property": "electric field gradients and quadrupole couplings", "method": {"name": "r²SCAN", "program": "our DFT code", "known_error": "In our tests on 74 crystals, 83 quadrupole couplings of various elements lay typically 10% from the measured ones, and within 25% four times in five, though small ones can be far off."}, "notes": ["The gradients are for atoms at rest. Vzz is the tensor's principal value of largest size. A coupling is the size of eQVzz/h, for the isotope's tabulated quadrupole moment Q (Stone, IAEA, INDC(NDS)-0833, 2021).", "Spin–orbit coupling is left out, which can move the gradients at and beside Sb. In our tests it moved some heavy elements' by next to nothing, and Bi's in Bi₂Se₃ by over half.", "The gradient at Pd is what is left of large parts that cancel. In our repeats of gradients over 0.3 × 10²¹ V/m² that passed our other checks, our DFT code's and VASP's sizes differed by over a quarter at 3 of 36 sites of Pd and 12 of 55 of Pt."], "caution": "Some of these results are doubtful; see the notes after them.", "structure": {"cell": {"a": 4.557, "c": 11.125}, "sites": [["La", "2a", 0, 0, 0], ["Pd", "4d", 0, 0.5, 0.25], ["Sb", "4e", 0, 0, 0.3724]], "relaxed_in": "r²SCAN", "starting_structure": "a calculated one from the Alexandria database"}, "values": {"sites": {"La": {"Vzz_1e21_V_per_m2": -1.19, "asymmetry": 0.0, "isotope": "139La", "quadrupole_coupling_size_MHz": 5.91, "highest_NQR_line_MHz": 1.27}, "Pd": {"Vzz_1e21_V_per_m2": -0.31, "asymmetry": 0.0, "isotope": "105Pd", "quadrupole_coupling_size_MHz": 4.9, "highest_NQR_line_MHz": 1.47}, "Sb": {"Vzz_1e21_V_per_m2": 21.1, "asymmetry": 0.0, "Vzz_axis": "along c (towards a neighbouring Sb)", "isotope": "121Sb", "quadrupole_coupling_size_MHz": 277, "highest_NQR_line_MHz": 83.1}}}, "ground_state": {"method": "r²SCAN", "program": "our DFT code", "energy_above_hull_meV_per_atom": 39, "magnetic_order": "none"}, "notes_on_the_results": {"notes": ["By Löwdin's projections, Sb's p orbital along the axis of Vzz holds 1.00 electrons, and the two across it 1.26 each on average. These counts move charge from anions to cations, so they compare only between sites with like neighbours, and to about 0.03 electron. In our tests such counts followed large changes of a gradient, but not always those of about 10%.", "At La and Pd, a coarser mesh of k-points may change the gradient by up to a quarter, or by 0.04 × 10²¹ V/m² where it is small.", "The remaining notes are on the crystal's structure and ground state.", "The crystal lies 39 meV per atom above another structure of this formula, one from the Materials Project in space group P4/nmm."]}, "run_times": {"this_property": ["Our DFT code, r²SCAN single point with electric field gradients (5 atoms, 3,888 k-points): 8 s on 16 vCPUs (AMD EPYC).", "Our DFT code, r²SCAN single point with electric field gradients (5 atoms, 1,600 k-points): 17 s on 4 vCPUs (Intel Xeon).", "Our DFT code, r²SCAN single point (5 atoms, 864 k-points): 17 s on 4 vCPUs (Intel Xeon).", "Together these used 4.4 vCPU-minutes."]}}